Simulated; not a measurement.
{"formula": "MoRh", "space_group": "Pmma", "property": "surface energy and work function", "of": {"face": "(0 0 1)", "termination": "Rh, with Mo at 0.75 Å beneath it as cut"}, "method": {"name": "r²SCAN on a slab", "program": "dft", "known_error": "In our r²SCAN tests, work functions were 0.2 eV too low on average and up to 0.7 (37 faces of 16 crystals), and five elements' mean surface energies within 21% of measurement; compounds' are untested."}, "notes": ["The surface stress is rough: in our test on one face of a metal, it went from 0.8 to 1.9 N/m with the mesh and the thickness.", "The cut breaks 33.2 Mo–Rh (2.78 Å) and 16.6 Rh–Rh (2.76 Å) bonds per nm², for the two new faces together.", "The slab is bare and stoichiometric. A learned potential (PET-OMat) chose its cut and starting positions, from which r²SCAN relaxed it. A reconstruction may have been missed, and no other thickness was tried."], "structure": {"cell": {"a": 4.406, "b": 2.734, "c": 4.807}, "sites": [["Mo", "2e", 0.25, 0, 0.1709], ["Rh", "2f", 0.25, 0.5, 0.6738]], "relaxed_in": "r²SCAN", "starting_structure": "a calculated one from the Materials Project", "slab": {"atoms": 12, "thickness_A": 14.4, "surface_cell": {"a": 2.73, "b": 4.41, "gamma": 90.0}}}, "values": {"surface_energy_J_per_m2": 2.33, "work_function_eV": 4.81, "tensile_surface_stress_averaged_over_directions_N_per_m": 2.7, "outer_atoms_move_out_from_slab_middle_A": {"Rh": -0.06}}, "ground_state": {"method": "r²SCAN", "program": "dft", "energy_above_hull_meV_per_atom": 0, "magnetic_order": "none"}, "run_times": {"this_property": ["The learned potential PET-OMat, first guess at the structure, which DFT may not use (4 atoms): 12 s on 4 vCPUs (Intel Xeon).", "The learned potential PET-OMat, screening and relaxations of candidate slabs, 3 runs (at most 112 atoms): from 28 s (1 face) to 83 s (12 faces) on 16 vCPUs (AMD EPYC), summing to 2.5 min.", "r²SCAN relaxation in a fixed cell, 3 runs (cell with vacuum, 4 steps): from 38 s (12 atoms, 126 k-points) to 2.3 min (20 atoms, 84 k-points) on 16 vCPUs (AMD EPYC), summing to 3.8 min.", "r²SCAN single point, 3 runs (cell with vacuum): from 8 s (12 atoms, 260 k-points) to 62 s (20 atoms, 180 k-points) on 16 vCPUs (AMD EPYC), summing to 94 s.", "r²SCAN single point, 3 runs (4 atoms): from 31 s to 42 s (both of those: 3,600 k-points) on 4 vCPUs, summing to 1.9 min.", "Together these used 2.2 vCPU-hours.", "These runs were for 3 cuts of its faces together."]}}